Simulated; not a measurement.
{"formula": "Sc2Ru5AlB2", "space_group": "P4/mbm", "property": "plasma frequency and Fermi velocity", "method": {"name": "r²SCAN", "program": "The DFT code and BoltzTraP2 26.3.1", "known_error": "In our tests on 28 metals, its plasma frequencies missed the measured ones by 13% in the median and were mostly too high, most of all in the magnets Fe and FeSn, at 1.7 and 2.6 times the measured."}, "notes": ["BoltzTraP2 interpolated the bands from 1380 irreducible k-points. The sums over the Fermi surface are at 300 K, without spin–orbit coupling. The plasma frequency is Drude's, unscreened. All electrons are taken to have one mean free path λ, which isn't calculated. Correlations that make electrons heavier are left out."], "structure": {"cell": {"a": 9.311, "c": 3.013}, "sites": [["Sc", "4g", 0.1751, 0.6751, 0], ["Ru", "2c", 0, 0.5, 0.5], ["Ru", "8j", 0.0702, 0.2149, 0.5], ["Al", "2a", 0, 0, 0], ["B", "4g", 0.3743, 0.8743, 0]], "relaxed_in": "r²SCAN", "starting_structure": "a calculated one from the Alexandria database"}, "values": {"plasma_frequency_eV": 3.72, "rms_fermi_velocity_1e5_m_per_s": 2.91, "resistivity_times_mean_free_path_1e-16_ohm_m2": 12.3, "lowest_plasma_frequency_eV": 2.35, "highest_plasma_frequency_eV": 5.52, "resistivity_times_mean_free_path_along_best_axis_1e-16_ohm_m2": 6.58, "resistivity_times_mean_free_path_along_worst_axis_1e-16_ohm_m2": 21.8}, "ground_state": {"method": "r²SCAN", "program": "dft", "energy_above_hull_meV_per_atom": 0, "magnetic_order": "none"}, "notes_on_the_results": {"notes": ["The plasma frequency is 2.35 eV in the ab plane and 5.52 along c, with a root mean square of 3.72. On their own k-mesh, these sums have 0.82 states per eV and atom at the Fermi level.", "The resistivity times λ is 21.8 × 10⁻¹⁶ Ω m² in the ab plane and 6.58 along c, with a harmonic mean of 12.3."]}, "run_times": {"this_property": ["r²SCAN single point with band energies, 10 runs (20 atoms, 162 k-points): from 10 s (bands at 96 k-points) to 58 s (bands at 320 k-points) on 16 vCPUs, summing to 4.8 min.", "BoltzTraP2, band interpolation and Boltzmann transport, 5 runs (20 atoms, 15 bands): from 4 s (45 irreducible k-points) to 21 s (1,380 irreducible k-points) on 4 vCPUs (AMD EPYC), summing to 44 s.", "Together these used 80 vCPU-minutes."]}}